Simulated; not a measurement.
{"material": "amorphous SiO₂/largely crystalline HfO₂ with an oxide layer of 50% Ca and 50% U", "family": "dipole layers between amorphous silica and largely crystalline hafnia", "design": {"dopant": "U", "codopant": "Ca", "share": 50}, "added_cations_1e14_per_cm2": {"Ca": 3.63, "U": 3.63}, "method": "Learned potentials made this structure. NEP89 quenched the two films, and PET-MAD relaxed them, and then, with every mass set to 25 u, melted the middle of the stack at 5000 K, held it at 3200 K for 4.5 ps, cooled it to 1400 K in 9 ps and then to 100 K, and relaxed it. r²SCAN at 500 eV (PAW, Γ point, dipole correction) then relaxed it for up to 12 steps, towards 0.12 eV/Å. Atoms tagged 0 stayed where the potentials put them, and those tagged 2 moved as one body. The undoped stacks' and crystalline oxides' values were calculated beforehand in the DFT code, with the same PAW files. A threshold shift is the vacuum step of a blank, which is the same stack with a layer of HfO₂, less this stack's.", "check_against_measurements": "This method missed its check: for six elements, differences between mean shifts were 0.32 V off, where 0.25 was allowed and predicting no change gives 0.44. That supports a large change's direction, and not its size. The other quantities are unchecked. No measured shift was compared for Ca. No measured shift was compared for U.", "limits": "There is no silicon channel, gate metal or fixed charge, and the layer was put at the interface by hand. The potentials have no explicit long-range electrostatics. PET-MAD's energies favour large dipoles more than r²SCAN's do, so it probably exaggerates differences between layers. The slab's free faces can set its gap. The melt's height is fixed by an assumed volume for each oxide, which the added thickness mostly repeats.", "note": "This is one small glass. Its step scatters from glass to glass by 0.6 to 1.2 V, depending on the layer, so only the mean of many is a prediction. A state's shares are as the DFT code divides it among the atoms, and another division would give other shares.", "zero_of_the_shifts": "The blank only adds HfO₂ to HfO₂, which should shift nothing, yet its vacuum step lies 0.26 ± 0.05 V from that of the stack with no layer, for an unknown cause. So the zero of these shifts is unsure by about that much, and those from the blank were mostly more negative than the measured ones.", "threshold_shift_of_all_cells_V": {"mean": -0.321, "standard_error": 0.074, "cells": 124, "mean_from_the_stack_with_no_layer": -0.041}, "r2SCAN": {"vacuum_step_hafnia_less_silica_eV": -0.642, "slab_gap_eV": 1.42, "highest_filled_state_shares": {"O": 0.95, "Si": 0.0, "Hf": 0.05, "U": 0.0, "Ca": 0.0}, "lowest_empty_state_shares": {"O": 0.12, "Si": 0.0, "Hf": 0.01, "U": 0.87, "Ca": 0.0}, "threshold_shift_V": -0.364, "largest_force_left_eV_per_angstrom": 0.113, "dopants": {"Ca": {"effective_coordination_number": 4.22, "oxygen_bond_angstrom": 2.316, "share_of_its_oxygens_on_Si": 0.5, "share_of_its_oxygens_on_Hf": 0.33}, "U": {"effective_coordination_number": 4.49, "oxygen_bond_angstrom": 2.033, "share_of_its_oxygens_on_Si": 0.11, "share_of_its_oxygens_on_Hf": 0.72}}, "Si_O_Si_bridges": 42, "oxygens_on_one_Si": 12, "O_O_bonds": 0}, "structure_from_the_learned_potentials": {"cell_angstrom": [10.5, 10.5, 30.0], "elements": "O Si O Si O O O O O O Si O Si O O O O Si O Si O O O Si O O Si O O O O Si Si Si O O Si O Si O O O O O O O Si Si Si O Si O Si Si O Si O O O O Si O Si Si O O O O O O Si O O Hf O O Hf Hf Hf Hf O Hf O O Hf O Hf Hf Hf Hf O Hf O O O Hf O O Hf Hf O O O O O O O O O O O Hf Hf O O O O O Hf O Hf Hf O Hf Hf O O O Hf O O O O O O O Hf O O O O O O O O U O O U O O O O O U Ca O O O O O Ca O Ca Ca O U O", "tags": "011100111010010010100100011001100000111000110001110100000111101111111011211212222112122221111221122112222122121211212221211211122221121111121211111111111111111111111111", "positions_angstrom": [[3.092, 1.121, 7.822], [0.031, 8.874, 12.018], [5.451, 5.794, 9.95], [5.893, 9.242, 11.298], [2.183, 6.984, 6.031], [3.866, 6.94, 8.072], [1.651, 2.349, 9.692], [0.076, 8.592, 10.363], [1.708, 9.266, 12.243], [9.058, 6.115, 8.74], [2.667, 9.27, 10.915], [5.565, 9.463, 7.664], [1.804, 0.98, 8.788], [0.287, 6.134, 10.711], [3.583, 2.873, 6.008], [0.832, 9.074, 6.669], [8.483, 1.419, 10.378], [8.568, 6.41, 7.23], [2.182, 10.387, 9.868], [7.041, 9.083, 8.225], [3.903, 4.361, 8.305], [9.54, 10.134, 12.064], [1.005, 6.893, 8.342], [4.42, 4.039, 6.791], [9.868, 6.897, 6.34], [5.928, 8.026, 12.322], [7.002, 0.607, 13.532], [9.535, 0.22, 5.661], [8.294, 2.97, 8.291], [0.086, 1.923, 11.801], [4.249, 9.628, 11.061], [8.001, 0.454, 6.194], [0.483, 0.132, 6.396], [3.167, 1.306, 6.217], [6.786, 10.088, 5.456], [8.024, 4.979, 6.607], [3.014, 4.566, 11.747], [8.092, 5.773, 11.005], [10.067, 4.17, 17.314], [7.524, 7.674, 7.472], [7.779, 2.079, 6.015], [0.487, 0.898, 7.843], [6.742, 9.021, 9.876], [2.5, 7.794, 10.287], [7.997, 10.326, 7.723], [5.934, 3.531, 6.998], [3.774, 6.914, 6.427], [7.428, 2.317, 9.545], [0.671, 3.05, 10.828], [2.908, 5.384, 10.333], [7.532, 3.424, 6.939], [6.231, 5.168, 12.515], [3.947, 5.738, 9.178], [5.308, 9.598, 6.067], [4.627, 8.132, 5.715], [0.841, 7.464, 6.819], [4.285, 0.281, 5.649], [6.129, 1.507, 9.157], [6.283, 0.158, 12.082], [0.577, 3.171, 16.523], [9.177, 1.159, 11.799], [4.343, 5.45, 5.963], [0.973, 7.33, 9.889], [6.589, 5.099, 10.916], [6.864, 3.572, 10.476], [9.934, 3.884, 10.172], [1.55, 3.916, 11.846], [4.154, 3.401, 11.813], [8.218, 1.586, 13.022], [1.712, 0.873, 5.584], [9.442, 5.434, 10.151], [6.807, 4.021, 15.014], [3.72, 3.166, 22.537], [0.505, 7.425, 17.162], [1.675, 0.747, 15.953], [8.92, 8.413, 24.492], [5.637, 6.702, 16.818], [10.217, 3.162, 24.12], [2.306, 8.414, 23.019], [4.969, 3.162, 24.121], [6.44, 10.162, 22.73], [5.678, 9.715, 18.598], [6.807, 3.003, 19.353], [8.969, 6.661, 22.534], [8.706, 9.899, 20.278], [8.92, 1.415, 24.492], [10.217, 6.661, 24.12], [10.218, 10.161, 24.121], [7.554, 1.412, 23.016], [6.978, 2.349, 16.291], [2.072, 5.098, 20.836], [1.659, 3.224, 20.059], [10.292, 2.369, 20.626], [8.969, 10.161, 22.534], [3.671, 8.415, 24.495], [7.056, 6.564, 20.07], [3.708, 3.365, 14.809], [3.67, 4.919, 24.496], [2.304, 4.915, 23.02], [3.635, 6.64, 20.036], [2.688, 8.391, 20.81], [0.861, 4.912, 24.542], [3.67, 1.415, 24.494], [8.92, 4.914, 24.492], [1.192, 6.664, 22.731], [7.648, 9.193, 18.534], [8.97, 3.162, 22.533], [6.114, 8.411, 24.54], [8.636, 3.318, 17.347], [6.442, 3.162, 22.731], [10.119, 5.68, 16.75], [4.968, 10.161, 24.121], [7.894, 9.486, 16.381], [7.563, 8.387, 20.956], [6.113, 1.412, 24.542], [7.802, 4.839, 20.907], [1.191, 3.162, 22.732], [1.192, 10.164, 22.732], [7.555, 4.912, 23.016], [9.223, 0.877, 18.778], [2.304, 1.414, 23.02], [0.142, 6.96, 20.479], [9.047, 6.658, 19.483], [7.554, 8.413, 23.017], [3.332, 10.306, 20.38], [6.659, 5.678, 18.241], [1.591, 9.302, 17.815], [3.72, 10.163, 22.536], [4.968, 6.661, 24.12], [6.44, 6.662, 22.729], [3.72, 6.665, 22.536], [1.369, 6.881, 18.915], [5.24, 0.066, 20.299], [0.862, 8.412, 24.544], [5.157, 5.378, 20.474], [4.063, 5.87, 18.12], [5.131, 4.186, 18.808], [7.831, 1.185, 20.92], [5.342, 3.102, 17.081], [0.862, 1.412, 24.544], [10.389, 8.878, 20.451], [6.113, 4.911, 24.542], [4.839, 8.488, 17.108], [7.254, 7.632, 15.97], [6.152, 1.598, 14.491], [8.596, 2.935, 20.025], [3.843, 9.582, 14.853], [1.96, 7.676, 15.842], [2.914, 9.496, 16.469], [3.297, 3.36, 18.953], [2.378, 1.455, 20.902], [5.262, 7.839, 19.618], [1.308, 1.597, 18.48], [4.961, 6.113, 15.07], [0.013, 1.041, 17.175], [4.475, 1.657, 10.427], [8.89, 0.944, 16.003], [7.475, 9.773, 14.33], [3.745, 0.038, 18.284], [3.423, 5.531, 12.956], [9.945, 7.796, 12.992], [2.897, 2.627, 16.813], [0.028, 4.119, 18.916], [7.809, 7.492, 13.57], [3.886, 7.563, 13.682], [9.8, 9.013, 16.753], [5.125, 4.175, 13.932], [6.496, 0.44, 17.043]]}, "structure_after_r2SCAN": {"cell_angstrom": [10.5, 10.5, 30.0], "elements": "O Si O Si O O O O O O Si O Si O O O O Si O Si O O O Si O O Si O O O O Si Si Si O O Si O Si O O O O O O O Si Si Si O Si O Si Si O Si O O O O Si O Si Si O O O O O O Si O O Hf O O Hf Hf Hf Hf O Hf O O Hf O Hf Hf Hf Hf O Hf O O O Hf O O Hf Hf O O O O O O O O O O O Hf Hf O O O O O Hf O Hf Hf O Hf Hf O O O Hf O O O O O O O Hf O O O O O O O O U O O U O O O O O U Ca O O O O O Ca O Ca Ca O U O", "tags": "011100111010010010100100011001100000111000110001110100000111101111111011211212222112122221111221122112222122121211212221211211122221121111121211111111111111111111111111", "positions_angstrom": [[3.092, 1.121, 7.822], [-0.047, 8.869, 12.004], [5.461, 5.767, 9.916], [5.832, 9.299, 11.233], [2.183, 6.984, 6.031], [3.866, 6.94, 8.072], [1.687, 2.334, 9.704], [-0.013, 8.556, 10.355], [1.614, 9.291, 12.218], [9.058, 6.115, 8.74], [2.59, 9.27, 10.903], [5.565, 9.463, 7.664], [1.804, 0.98, 8.788], [0.263, 6.107, 10.72], [3.583, 2.873, 6.008], [0.832, 9.074, 6.669], [8.501, 1.356, 10.279], [8.568, 6.41, 7.23], [2.087, 10.322, 9.812], [7.041, 9.083, 8.225], [3.903, 4.361, 8.305], [9.479, 10.142, 12.074], [1.005, 6.893, 8.342], [4.42, 4.039, 6.791], [9.868, 6.897, 6.34], [5.92, 8.104, 12.267], [6.848, 0.798, 13.325], [9.535, 0.22, 5.661], [8.294, 2.97, 8.291], [0.076, 1.904, 11.772], [4.177, 9.6, 11.006], [8.001, 0.454, 6.194], [0.483, 0.132, 6.396], [3.167, 1.306, 6.217], [6.786, 10.088, 5.456], [8.024, 4.979, 6.607], [3.038, 4.571, 11.713], [8.083, 5.69, 10.977], [10.163, 4.386, 16.899], [7.524, 7.674, 7.472], [7.779, 2.079, 6.015], [0.487, 0.898, 7.843], [6.732, 9.038, 9.86], [2.436, 7.777, 10.325], [7.997, 10.326, 7.723], [5.934, 3.531, 6.998], [3.774, 6.914, 6.427], [7.42, 2.274, 9.504], [0.697, 3.036, 10.828], [2.872, 5.386, 10.294], [7.532, 3.424, 6.939], [6.211, 5.232, 12.473], [3.947, 5.738, 9.178], [5.308, 9.598, 6.067], [4.627, 8.132, 5.715], [0.841, 7.464, 6.819], [4.285, 0.281, 5.649], [6.13, 1.488, 9.057], [6.126, 0.304, 11.9], [0.593, 3.343, 16.084], [9.158, 1.161, 11.726], [4.343, 5.45, 5.963], [0.925, 7.312, 9.895], [6.56, 5.034, 10.901], [6.833, 3.496, 10.473], [9.967, 3.855, 10.138], [1.584, 3.887, 11.844], [4.222, 3.459, 11.709], [8.123, 1.698, 12.839], [1.712, 0.873, 5.584], [9.442, 5.392, 10.13], [7.011, 4.103, 14.754], [3.647, 3.346, 22.026], [0.563, 7.636, 16.583], [1.639, 0.967, 15.437], [8.848, 8.592, 23.981], [5.588, 6.9, 16.573], [10.144, 3.341, 23.609], [2.233, 8.593, 22.508], [4.896, 3.341, 23.61], [6.368, 10.341, 22.218], [5.645, 9.893, 18.142], [6.771, 2.978, 18.501], [8.897, 6.84, 22.023], [8.693, 10.056, 19.813], [8.847, 1.594, 23.98], [10.144, 6.84, 23.608], [10.146, 10.34, 23.61], [7.481, 1.591, 22.505], [7.013, 2.55, 16.199], [2.041, 5.324, 20.328], [1.649, 3.387, 19.631], [10.262, 2.54, 20.14], [8.896, 10.34, 22.023], [3.598, 8.594, 23.984], [7.03, 6.732, 19.616], [3.522, 3.409, 14.385], [3.598, 5.098, 23.985], [2.232, 5.094, 22.509], [3.581, 6.765, 19.584], [2.682, 8.553, 20.271], [0.788, 5.091, 24.031], [3.598, 1.594, 23.983], [8.848, 5.093, 23.981], [1.119, 6.843, 22.22], [7.634, 9.383, 18.098], [8.898, 3.342, 22.022], [6.041, 8.59, 24.029], [8.74, 3.54, 17.052], [6.37, 3.341, 22.22], [10.176, 5.867, 16.275], [4.896, 10.34, 23.61], [7.877, 9.609, 15.987], [7.494, 8.58, 20.46], [6.04, 1.591, 24.031], [7.696, 4.881, 20.344], [1.119, 3.342, 22.221], [1.119, 10.343, 22.221], [7.482, 5.091, 22.505], [9.241, 1.044, 18.329], [2.231, 1.593, 22.509], [0.141, 7.081, 19.954], [9.0, 6.764, 19.053], [7.481, 8.592, 22.506], [3.256, 10.475, 19.879], [6.65, 5.759, 17.842], [1.55, 9.559, 17.243], [3.647, 10.342, 22.025], [4.895, 6.84, 23.609], [6.368, 6.841, 22.218], [3.648, 6.844, 22.025], [1.323, 7.103, 18.364], [5.171, 0.183, 19.84], [0.79, 8.592, 24.033], [5.122, 5.531, 20.038], [3.989, 5.952, 17.718], [5.132, 4.305, 18.41], [7.772, 1.41, 20.378], [5.205, 3.454, 16.47], [0.79, 1.591, 24.033], [10.344, 9.002, 19.977], [6.04, 5.09, 24.031], [4.781, 8.742, 16.57], [7.232, 7.744, 15.687], [6.007, 1.83, 14.259], [8.576, 3.099, 19.497], [3.822, 9.855, 14.306], [2.101, 7.868, 15.358], [2.956, 9.771, 15.934], [3.33, 3.454, 18.587], [2.298, 1.6, 20.421], [5.305, 7.917, 18.957], [1.294, 1.805, 18.019], [4.981, 6.112, 14.912], [0.027, 1.18, 16.699], [4.53, 1.693, 10.406], [8.83, 1.183, 15.652], [7.291, 9.961, 14.095], [3.709, 0.253, 17.795], [3.422, 5.574, 12.879], [9.867, 7.78, 12.974], [2.854, 2.848, 16.428], [0.138, 4.369, 18.494], [7.724, 7.204, 13.362], [3.901, 7.569, 13.489], [9.807, 9.194, 16.22], [5.182, 4.114, 13.97], [6.466, 0.637, 16.689]]}, "run_times": ["melt and quench of 2 cells with the learned potential PET-MAD, 64 runs (168 atoms): 3,967 to 7,503 s each on 4 vCPUs (AMD EPYC).", "r²SCAN relaxation, 128 runs (168 atoms): 435 to 2,648 s each on 16 vCPUs (AMD EPYC, Intel Xeon).", "HSE06 single point, 4 runs (168 atoms): 721 to 2,052 s each on 16 vCPUs (AMD EPYC, Intel Xeon)."]}